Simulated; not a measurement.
{"formula": "Sr2MnPdO6", "space_group": "R-3m", "property": "electric field gradients and quadrupole couplings", "method": {"name": "r²SCAN+U (U = 1.7 eV on Mn)", "program": "dft", "known_error": "In our tests on 74 crystals, none a known magnet or with a U, 83 quadrupole couplings lay typically 10% from the measured ones, but small ones can be far off, and in four salts with nearly degenerate d orbitals Fe's Mössbauer splittings were mostly 1.6 to 3 times too large."}, "notes": ["The gradients are for atoms at rest. Vzz is the tensor's principal value of largest size. A coupling is the size of eQVzz/h, for the isotope's tabulated quadrupole moment Q (Stone, IAEA, INDC(NDS)-0833, 2021). A site's number counts its element's sites in the structure's order.", "The gradients are those of the magnetic state, whose order, uneven filling of the orbitals or slight distortion can give a site a gradient or an asymmetry that the structure's symmetry forbids. Where it makes a site's atoms differ, the largest is given. An NQR line leaves out the hyperfine field of that order, which would split it.", "The remaining notes are on the crystal's structure and ground state.", "In our tests on oxides, the gap in r²SCAN with a U missed measured ones by 0.5 eV on average, and was about as often too wide as too narrow.", "r²SCAN+U can choose the wrong magnetic order, or give one to a crystal that really has none."], "caution": "Some of these results are doubtful; see the notes after them.", "structure": {"cell": {"a": 5.517, "c": 28.199}, "sites": [["Sr", "6c", 0, 0, 0.1193], ["Sr", "6c", 0, 0, 0.2922], ["Mn", "3a", 0, 0, 0], ["Mn", "3b", 0, 0, 0.5], ["Pd", "6c", 0, 0, 0.411], ["O", "18h", 0.1588, 0.8412, 0.0395], ["O", "18h", 0.1554, 0.8446, 0.4576]], "relaxed_in": "r²SCAN+U (U = 1.7 eV on Mn)", "starting_structure": "a calculated one from the Alexandria database"}, "values": {"sites": {"Sr1": {"Vzz_1e21_V_per_m2": 3.11, "asymmetry": 0.0, "isotope": "87Sr", "quadrupole_coupling_size_MHz": 22.9, "highest_NQR_line_MHz": 3.82}, "Sr2": {"Vzz_1e21_V_per_m2": 3.59, "asymmetry": 0.0, "isotope": "87Sr", "quadrupole_coupling_size_MHz": 26.5, "highest_NQR_line_MHz": 4.41}, "Mn1": {"Vzz_1e21_V_per_m2": -0.35, "asymmetry": 0.08, "Vzz_axis": "along c", "isotope": "55Mn", "quadrupole_coupling_size_MHz": 2.75, "highest_NQR_line_MHz": 0.825}, "Mn2": {"Vzz_1e21_V_per_m2": -0.84, "asymmetry": 0.01, "Vzz_axis": "along c", "isotope": "55Mn", "quadrupole_coupling_size_MHz": 6.71, "highest_NQR_line_MHz": 2.01}, "Pd": {"Vzz_1e21_V_per_m2": null}, "O1": {"Vzz_1e21_V_per_m2": 15.2, "asymmetry": 0.03, "isotope": "17O", "quadrupole_coupling_size_MHz": 9.38, "highest_NQR_line_MHz": 2.81}, "O2": {"Vzz_1e21_V_per_m2": 11.0, "asymmetry": 0.98, "isotope": "17O", "quadrupole_coupling_size_MHz": 6.82, "highest_NQR_line_MHz": 1.81}}}, "ground_state": {"method": "r²SCAN+U", "program": "dft", "energy_above_hull_meV_per_atom": 58, "magnetic_order": "antiferromagnetic"}, "notes_on_the_results": {"notes": ["In 10²¹ V/m², Vzz comes out as +2.26 (asymmetry 0.03) at Pd. That isn't given as a value, since it's what is left of large parts that cancel, on which our codes have disagreed.", "By Löwdin's projections, Mn1's d orbitals hold 4.98 electrons, and dxy + dx²−y² − (dxz + dyz)/2 − dz² is 0.00, with z along the axis of Vzz; Mn2's d orbitals hold 5.05 electrons, and dxy + dx²−y² − (dxz + dyz)/2 − dz² is −0.01, with z along the axis of Vzz. These counts move charge from anions to cations, so they compare only between sites with like neighbours, and to about 0.03 electron. A positive imbalance makes Vzz more positive, but uneven p orbitals, which aren't counted, often outweigh it.", "Where the asymmetry is near 1, Vzz's sign and axis say little."]}, "run_times": {"this_property": ["r²SCAN+U single point with electric field gradients (40 atoms, 100 k-points, spin-polarised): 1.7 min on 16 vCPUs (AMD EPYC).", "r²SCAN+U single point (40 atoms, 100 k-points, spin-polarised): 2.1 min on 16 vCPUs (AMD EPYC).", "Together these used 61 vCPU-minutes."]}}